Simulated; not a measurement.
{"formula": "CaGeO3", "space_group": "I4_1/a", "property": "point defect", "of": {"defect": "Ge on Ca's site", "site": ["Ca", "8c", 0, 0, 0]}, "method": {"name": "r²SCAN supercell at one k-point, searched from several starting structures in PBEsol, corrected for its size, and set against HSE06's band edges", "program": "VASP 6.6.1, with our DFT code for the band edges and the permittivity, and pydefect 0.10.1 for the correction"}, "notes": ["The remaining notes are on the crystal's structure and ground state.", "The measured crystal that matches it was made under high pressure, and may be only metastable at normal pressure.", "The gap in r²SCAN is typically 20 to 30% too narrow, by our tests."], "caution": "Some of these results are doubtful; see the notes after them.", "structure": {"origin_choice": 2, "cell": {"a": 12.519, "c": 12.363}, "sites": [["Ca", "8c", 0, 0, 0], ["Ca", "8e", 0, 0.25, 0.373], ["Ca", "16f", 0.1244, 0.0034, 0.2473], ["Ge", "4a", 0, 0.25, 0.125], ["Ge", "4b", 0, 0.25, 0.625], ["Ge", "8d", 0, 0, 0.5], ["Ge", "16f", 0.1266, 0.0148, 0.7429], ["O", "16f", 0.0305, 0.0666, 0.8292], ["O", "16f", 0.0406, 0.1468, 0.5346], ["O", "16f", 0.0423, 0.4569, 0.3606], ["O", "16f", 0.0677, 0.3332, 0.0331], ["O", "16f", 0.1391, 0.4739, 0.5563], ["O", "16f", 0.1717, 0.0384, 0.0503]], "relaxed_in": "r²SCAN", "starting_structure": "a measured one from the Crystallography Open Database"}, "values": {"host_band_gap_eV": 4.58, "stable_charges": null, "transition_levels": [{"charges": "+2/+1", "above_valence_band_eV": null, "below_conduction_band_eV": null}, {"charges": "+1/0", "above_valence_band_eV": null, "below_conduction_band_eV": null}], "formation_energy_with_fermi_level_at_valence_band_top_eV": {"+2": -5.78, "+1": null, "0": 1.56}, "formation_energy_with_fermi_level_in_mid_gap_eV": -1.2, "growth_for_these_energies": {"favours_the_defect": "most", "chemical_potentials_from_elements_at_0_K_eV": {"Ge": 0.0, "Ca": -4.28}, "in_equilibrium_with": ["elemental Ge", "solid CaGe₂O₅ from the Materials Project"]}, "opposite_growth": {"chemical_potentials_from_elements_at_0_K_eV": {"Ge": -3.53, "Ca": -5.84}, "in_equilibrium_with": ["O₂ gas at 1000 K and 1 bar", "solid Ca₂GeO₄ from the Materials Project"], "adds_to_formation_energy_eV": 1.96}, "unpaired_electrons": {"+2": 0, "+1": 1, "0": 0}}, "ground_state": {"method": "r²SCAN", "program": "our DFT code", "energy_above_hull_meV_per_atom": 0, "magnetic_order": "none"}, "notes_on_the_results": {"notes": ["Charges from +2 to 0 were calculated, in a supercell of 80 atoms whose images lie 10.8 Å apart. There, at one mean-value k-point, away from Γ, VASP relaxed 13 defect structures with PBEsol, and then, with r²SCAN, the best at each charge that the defect held. A relaxation stops, often at its first step in the second functional, once it is predicted to gain under 4 meV more in the first or 8 meV in the second, and that gain is counted. One that runs out of steps may have up to 50 meV left. The size correction (after Kumagai and Oba) uses a static permittivity of 10.0 to 10.4 by axis. Of three sites it is on the one that is lowest at a charge of +2, by 2.14 and 2.75 eV in PBEsol. Its other charges were started only there, and on another site its levels may differ.", "Aligned by the mean electrostatic potential, HSE06's valence-band top lies 0.81 eV below r²SCAN's, and its conduction-band bottom 0.34 eV above r²SCAN's, whose gap is 3.42 eV with the supercell's settings. Unless it is said below, a deep level stays put while those edges move, so its depth changes by that edge's shift.", "At a charge of +2, it has 6 O at 1.91 to 1.97 Å, where Ca had 6 O at 2.29 Å. At a charge of 0, it has 6 O at 2.23 to 2.29 Å, where Ca had 6 O at 2.29 Å. At a charge of +1 the defect has the localised electron. 34% of its orbital is on one Ge, with 42% in all on six O nearby. The Ge's 6 bonds to O, of 1.91 to 1.97 Å, lengthen by 0.13 Å.", "The following capture's numbers are only for information, and aren't settled, since the energy of one of its two charges isn't. At a charge of +1 the defect can capture a hole from the valence-band top, which frees 3.60 eV. The atoms then move, by 2.0 amu^½ Å in mass-weighted distance, and give 1.36 eV to phonons, so the emission peaks at 2.24 eV. Of that relaxation, 0.39 eV is the correction for the cell's size, mostly for the ions' polarisation beyond it. The motion and its forces are only those within the cell. By the forces that set off that motion, the phonons' mean energy is 65 meV, and so the Huang–Rhys factor is 21. That makes the band 0.70 eV wide at half its height in the cold, and 0.76 eV at 300 K. The two states' parabolas cross 0.92 eV up, which is the classical barrier to capture without light. Any error in HSE06's gap passes into these energies.", "No run was made at a negative charge, since the search stops where PBEsol shows no level of the defect's own for more electrons, so such a state isn't ruled out.", "At a charge of +1 the electron is loosely trapped. In our tests such ones came out up to 1.1 eV deeper than in HSE06, so that charge's energy and levels aren't settled.", "These numbers aren't settled, and are only for information. The charges that came out stable are +2, +1 and 0. With the Fermi level at the valence-band top, the formation energy came out at −2.17 eV at a charge of +1. A localised carrier's energy is from an orbital of the distorted cell without it, and moves with its band edge from r²SCAN to HSE06. Counted from the valence-band top, the runs put the level (+2/+1) at 3.60 eV and the level (+1/0) at 3.74 eV.", "O₂ is taken as no richer than at 1000 K and 1 bar, and all else is at 0 K. With the Fermi level less than 2.89 eV above the valence-band top its energy is below zero, so it would form until it had pushed the Fermi level back.", "Only the nearest neighbours are listed, so longer bonds may be left out. HSE06 often makes so wide a gap too narrow, by a few tenths of an eV or, in the widest, by over 2 eV, so levels may lie further from one edge or both than is given, and one just inside the true gap may be missed. The edges' error also passes into the formation energies of charged states, and of those with a shallow or localised carrier."], "on_the_method": {"known_error": "This sort of defect wasn't checked systematically, but donors' levels deeper than 0.1 eV were 0.4 eV from measured ones on average, and anion vacancies' 0.6 eV; formation energies were 0.5 eV off for Schottky and Frenkel pairs, nearly all in halides, and a like calculation of neutral oxygen vacancies was 0.8 eV off."}}, "run_times": {"this_property": ["Our DFT code, r²SCAN single point (80 atoms, 16 k-points): 16 s on 16 vCPUs (AMD EPYC).", "Our DFT code, HSE06 single point (80 atoms, 4 k-points): 3.2 min on 32 vCPUs (AMD EPYC).", "Our DFT code, r²SCAN single point with band energies (80 atoms, 3×3×3 k-mesh, bands at 4 k-points): 24 s on 16 vCPUs (AMD EPYC).", "Our DFT code, r²SCAN DFPT Γ-point phonons, permittivity and Born charges with their ground state (80 atoms, 16 k-points, further k-points of its own for the field's response): 5.7 min on 16 vCPUs (AMD EPYC).", "pydefect, finite-size charge corrections, 17 runs: 2 to 3 s each on 4 vCPUs, summing to 37 s.", "Its runs, timed or not, include those on the perfect crystal, and any on an element, but not those behind its hull of competing phases."]}}